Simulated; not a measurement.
{"property": "segregation of a dopant, solute or vacancy to a planar fault", "host": "Re", "host_structure": "hcp", "fault": "I2 stacking fault on (0 0 0 1)", "guest": "Sb on a site of Re", "series": ["Guests on sites of Re at the I2 stacking fault on (0 0 0 1) in hcp Re"], "definition": "A segregation energy is that of the cell with the guest at a site, less that with it at the reference, 12.3 Å from the fault's middle. A negative one means that the fault binds the guest.", "method": "r²SCAN, with plane waves and PAW, in a fixed periodic cell of 144 sites, in which the faults lie 27 Å apart and the guest 9.6 Å from its images. The learned potential PET-MAD, which knows no charge, relaxed 15 starts, with the guest or its neighbours pushed off each site. r²SCAN relaxed every atom, from each ideal site, keeping each start's symmetry. The plane waves faded out smoothly about a cutoff of 420 eV, with Gaussian smearing of 0.2 eV, and energies are taken to zero width. It was relaxed on 4×4×1 k-points, and its energy is on 7×7×2. The DFT code's search for lower electronic states ran on each final structure, on the coarser mesh, and included magnetic ones. PBEsol and RPBE repeated the main sites as single points on r²SCAN's structures, at 330 and 330 eV. The structures were scaled by 0.997 for PBEsol and 1.009 for RPBE, which brings the pure host to that functional's own volume. There is no spin–orbit coupling, and no vibration or temperature. Neighbours are listed out to 3.34 Å, or to 1.22 times the nearest one's distance if that is more.", "known_errors": "No segregation energy has been checked directly. The changes that they imply in an intrinsic fault's energy missed their check against four measured alloys of Cu and Ag, with 5 to 10% of solute: all fell, as measured, but the median error was 75% (8 mJ/m²), and the three of Cu fell too far. Wider or longer cells, or denser k-meshes, moved the energies of ten substitutional solutes in nonmagnetic elemental metals by 0.005 eV (5%) on average, and at most by 0.02. Larger cells weren't tried in compounds. A search with three times the starts and no symmetry changed one of 13 cases drawn at random, none of them an interstitial, by over 0.01 eV. That was Ni in TiN, by 0.06, which can leave its site in several directions. A metal's expansion is an estimate, corrected by the finer mesh's stress and a guessed stiffness, and can differ by 0.05 Å from its relaxed structure's.", "doubts": ["Some of these results are doubtful; see the notes after them."], "segregation_energy_on_the_site_nearest_the_fault's_middle_eV": {"r2SCAN": 0.056, "PBEsol": 0.026, "RPBE": 0.0}, "agreement": "A method is within 0.01 of zero, so the sign is unsure. They span 0.056, or 205% of their mean size.", "lowest_site_near_the_fault": {"height_ang": -3.36, "segregation_energy_eV": {"r2SCAN": -0.062, "PBEsol": -0.089, "RPBE": -0.088}}, "sites": [{"height_ang": -1.11, "segregation_energy_eV": {"r2SCAN": 0.056, "PBEsol": 0.026, "RPBE": 0.0}, "r2SCAN": {"without_the_guest": {"stacking": "cubic", "neighbours_ang": "3 Re at 2.731, 9 Re at 2.759", "bader_charge_e": -0.03}, "neighbours_ang": "9 Re at 2.856, 3 Re at 2.861", "move_off_the_site_ang": 0.02, "bader_charge_e": 0.1, "segregation_on_the_coarser_mesh_eV": 0.068}}, {"height_ang": -3.36, "segregation_energy_eV": {"r2SCAN": -0.062, "PBEsol": -0.089, "RPBE": -0.088}, "r2SCAN": {"without_the_guest": {"stacking": "hexagonal", "neighbours_ang": "3 Re at 2.728, 9 Re at 2.759", "bader_charge_e": 0.03}, "neighbours_ang": "6 Re at 2.813, 3 Re at 2.844, 3 Re at 2.852", "move_off_the_site_ang": 0.03, "bader_charge_e": 0.1, "segregation_on_the_coarser_mesh_eV": -0.036}}, {"height_ang": -5.58, "segregation_energy_eV": {"r2SCAN": 0.175}, "r2SCAN": {"without_the_guest": {"stacking": "hexagonal", "neighbours_ang": "3 Re at 2.728, 3 Re at 2.749, 6 Re at 2.759", "bader_charge_e": 0.0}, "neighbours_ang": "9 Re at 2.817, 3 Re at 2.830", "move_off_the_site_ang": 0.03, "bader_charge_e": 0.07, "segregation_on_the_coarser_mesh_eV": 0.199}}, {"height_ang": -10.04, "segregation_energy_eV": {"r2SCAN": 0.049}, "r2SCAN": {"without_the_guest": {"stacking": "hexagonal", "neighbours_ang": "3 Re at 2.735, 3 Re at 2.747, 6 Re at 2.759", "bader_charge_e": 0.0}, "neighbours_ang": "6 Re at 2.814, 3 Re at 2.825, 3 Re at 2.832", "move_off_the_site_ang": 0.01, "bader_charge_e": 0.06, "segregation_on_the_coarser_mesh_eV": 0.065}}, {"height_ang": -12.28, "role": "the reference", "stands_at_eV": 0.0, "r2SCAN": {"without_the_guest": {"stacking": "hexagonal", "neighbours_ang": "3 Re at 2.735, 3 Re at 2.747, 6 Re at 2.759", "bader_charge_e": 0.0}, "neighbours_ang": "4 Re at 2.812, 2 Re at 2.816, 3 Re at 2.825, 3 Re at 2.833", "move_off_the_site_ang": 0.02, "bader_charge_e": 0.06}}], "change_in_the_fault's_energy_for_each_percent_of_those_sites_mJ_per_m2": {"about": "It's an estimate for dilute guests spread at random, with no segregation. One part sums the energies on the 6 atomic planes of Re nearest the fault, and is uncertain by about 7.1, from the reference alone. The other is from the clean fault's energies in the DFT code under biaxial strains of ±2%, as each per cent changes the lattice by +0.108%, taken as alike along all axes.", "r2SCAN": 7.9, "its_parts": {"from_the_sites": 8.2, "from_the_lattice": -0.3}}, "relaxation_volume_at_the_reference_from_the_cell's_pressure_r2SCAN_ang3": 4.8, "clean_fault_r2SCAN": {"energy_mJ_per_m2": 201, "expansion_along_the_normal_ang": 0.01, "volume_for_each_site_ang3": 14.71}, "perfect_crystal_r2SCAN": {"space_group": "P6_3/mmc (194)", "unstrained_cell_to_which_the_indices_refer": {"a_ang": 2.759, "b_ang": 2.759, "c_ang": 4.461, "alpha": 90.0, "beta": 90.0, "gamma": 120.0}, "bulk_modulus_at_fixed_shape_and_sites_GPa": 387}, "structures_r2SCAN": {"about": "The atoms are those nearest the guest, in Å from it, with z along the fault's normal.", "cell_ang": [[8.276, -4.778, 0.0], [0.0, 9.557, 0.0], [-1.379, -0.796, 26.776]], "at_a_height_of_-1.11_ang": ["Sb 0.000 0.000 0.000", "Re 1.422 -2.474 -0.038", "Re -1.432 2.469 -0.038", "Re -1.396 -0.806 -2.357", "Re 1.428 2.472 -0.041", "Re 2.855 0.001 -0.041", "Re -0.003 -1.664 2.322", "Re -1.443 0.830 2.322", "Re 0.001 1.614 -2.360", "Re 1.398 -0.806 -2.360", "Re 1.441 0.832 2.327", "Re -1.430 -2.477 -0.038", "Re -2.860 0.000 -0.038", "Re 2.725 -1.573 2.187", "Re 0.000 3.147 2.187", "Re -2.728 -1.575 2.186", "Re 0.000 -3.171 -2.258", "Re -2.746 1.586 -2.258", "Re 2.749 1.587 -2.263", "Re -0.002 -0.001 -4.529", "Re -1.384 -0.799 4.460", "Re -0.006 1.589 4.465", "Re 1.374 -0.799 4.465", "Re 4.128 2.383 0.007", "Re -0.002 -4.774 0.005", "Re -4.136 2.385 0.005", "Re 1.380 -4.012 2.218", "Re -2.784 3.201 2.218", "Re -1.384 -4.014 2.217", "Re -4.169 0.808 2.217"], "at_the_reference": ["Sb 0.000 0.000 0.000", "Re -1.381 -2.449 -0.018", "Re -2.811 0.028 -0.018", "Re 1.386 -2.448 -0.019", "Re -1.427 2.424 -0.019", "Re 1.433 2.424 -0.018", "Re 2.816 0.028 -0.018", "Re 1.401 0.809 2.316", "Re -0.003 -1.618 2.316", "Re -1.402 0.806 2.316", "Re 1.394 0.805 -2.330", "Re -0.004 -1.612 -2.331", "Re -1.398 0.802 -2.331", "Re 2.755 -1.594 2.204", "Re -0.003 3.183 2.204", "Re -2.762 -1.594 2.208", "Re 2.756 -1.595 -2.229", "Re -0.004 3.185 -2.229", "Re -2.765 -1.596 -2.233", "Re -0.001 -0.001 4.505", "Re -0.001 0.000 -4.553", "Re -4.108 -2.372 -0.009", "Re 0.002 4.748 -0.009", "Re 4.113 -2.372 -0.009", "Re 1.379 -3.994 2.229", "Re -2.770 3.191 2.229", "Re -1.382 -3.996 2.227", "Re -4.151 0.801 2.227", "Re 2.766 3.190 -2.249", "Re 4.145 0.800 -2.249"]}, "notes_on_the_results": {"doubts": ["The two farthest sites differ by 0.049 eV, or 28% of the largest energy near the fault, so the reference is that uncertain."]}, "run_times": ["r²SCAN relaxation of the perfect crystal, in the DFT code (2 atoms): 23 s on 8 vCPUs (AMD EPYC).", "r²SCAN relaxation of a fault, with single points of it and of the perfect crystal, in the DFT code (12 atoms): 305 s on 16 vCPUs (AMD EPYC).", "a search of a guest's sites and forms on the learned potential PET-MAD (144 atoms): 54 s on 16 vCPUs (Intel Xeon).", "r²SCAN runs of the wide cell without a guest, in the DFT code, 2 runs (144 atoms): 136 to 672 s each on 16 vCPUs (AMD EPYC).", "r²SCAN relaxation and single point of a guest at one site, in the DFT code, 5 runs (144 atoms): 3,032 to 4,089 s each on 16 vCPUs (AMD EPYC 9755, Intel Xeon).", "PBEsol search for the perfect crystal's volume, in the DFT code (2 atoms): 11 s on 8 vCPUs (AMD EPYC).", "PBEsol single points on r²SCAN's structures, in the DFT code, 3 runs (144 atoms): 1,288 to 2,015 s each on 16 vCPUs (AMD EPYC 9755, Intel Xeon).", "RPBE search for the perfect crystal's volume, in the DFT code (2 atoms): 14 s on 8 vCPUs (AMD EPYC).", "RPBE single points on r²SCAN's structures, in the DFT code, 3 runs (144 atoms): 1,112 to 2,085 s each on 16 vCPUs (AMD EPYC, AMD EPYC 9755, Intel Xeon)."]}